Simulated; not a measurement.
{"material": "GaN with Sr on 25% of the cation sites and Hf on 25% of the cation sites, stress-free", "wanted": "its permittivity, stiffness and piezoelectric constants", "series": ["GaN with 12 X on cation sites and 12 Hf on cation sites, in a cell of 48 formula units, stress-free: the element X changes", "GaN with 12 Sr on cation sites and 12 X on cation sites, in a cell of 48 formula units, stress-free: the element X changes", "GaN with n Sr on cation sites and n Hf on cation sites, in a cell of 48 formula units, stress-free: the number n changes"], "method": "Plane-wave PAW DFT in our DFT code, at 0 K, in a neutral periodic cell of 48 formula units, Ga24Sr12Hf12N48, with a smooth cutoff centred at 570 eV (510 in HSE06). Structures were searched with the learned potential PET-MAD, and relaxed on the forces of r²SCAN+rVV10. The cations are in one fixed quasi-random arrangement. The cell's a and c are relaxed, and it keeps its hexagonal shape. Values in r²SCAN, PBEsol, LDA and HSE06 are each relaxed again in that functional, on its own lattice. Gaps are between the last filled and the first empty level on four k-points that include Γ, after a search for lower electronic states. Optical permittivities and Born charges are by perturbation theory, on k-points that our DFT code refines. The ions' harmonic response, the stiffness and the Berry phases are by finite differences on a shifted 2×2×2 k-mesh, and in HSE06 on those four points.", "definitions": "Permittivities are relative and at fixed strain, stiffnesses are at fixed field, and piezoelectric constants are the proper ones. All are those of one domain, with no part from moving walls, hopping defects or a change of phase. Axis 3 is c, from a cation to the anion that it bonds along c, and the tensors are averaged about it. d33f = e33/C33 and e31f = e31 − e33·C13/C33 are a clamped film's, kt² = e33²/(e33² + ε₀·ε33·C33), and the sound speed is the longitudinal one at open circuit. The effective polar frequency is that at which one vibration with all the Born charges' strength would give the ions' part of the permittivity. The shifts are means along axis 3, for a field or a strain along it, and linearity is tested only there. Coordinations are Hoppe's effective ones.", "known_errors": ["Mean errors of r²SCAN+rVV10 against measurements at room temperature, with marks that were set beforehand: undoped wurtzites' stiffness, 5% on 15 values (mark 10%); undoped wurtzites' piezoelectric constants, 17% on 6 values (mark 20%); undoped wurtzites' static permittivity, 8% on 5 values (mark 15%); d33 in wurtzite alloys other than AlScN, 57% on 4 values (mark 30%), which misses; their gain in d33, 37% on 6 changes with doping (mark 50%); wurtzites' optical permittivity, 12% on 11 values (mark 10%) and 37% on 5 changes with doping (mark 50%), which misses.", "For GaN alone, the sizes were off by these amounts: static permittivity +0 to +1% (2 values); stiffness −2 to +5% (5 values); optical permittivity +1% (1 value).", "Most alloys' measured values are films' or resonators', and laboratories differ by up to about half, so that error may not all be the method's. Strained films, GaN's piezoelectric constants and hosts other than AlN, GaN and ZnO weren't checked against measurements.", "Against denser k-meshes, in three alloys, the semilocal permittivities, stiffnesses and e33 moved by 0.2% at most, and the shears' e by under 2%.", "In 8 polar cells VASP, along our DFT code's patterns of shifts, differed on average by 12.6% in the ions' part of ε33, 1.2% in e33 and 0.3% in C33.", "In 12 nitride alloys, the standard deviation between two or three quasi-random arrangements was 0 to 8% in e33, 1 to 12% in d33f and 0 to 5% in ε33."], "doubts": ["Some of these results are doubtful; see the notes after them."], "phases": {"wurtzite": {"static_permittivity_33": {"r²SCAN+rVV10": 15.63, "r²SCAN": 15.24, "PBEsol": 16.08, "LDA": 16.18, "HSE06": 14.78}, "static_permittivity_11": {"r²SCAN+rVV10": 12.82, "r²SCAN": 12.49, "PBEsol": 13.07, "LDA": 12.93, "HSE06": 11.91}, "optical_permittivity_33": {"r²SCAN+rVV10": 6.06, "r²SCAN": 6.01, "PBEsol": 6.7, "LDA": 6.65, "HSE06": 5.59}, "optical_permittivity_11": {"r²SCAN+rVV10": 6.0, "r²SCAN": 5.94, "PBEsol": 6.6, "LDA": 6.57, "HSE06": 5.5}, "e33_C_per_m2": {"r²SCAN+rVV10": 1.71, "r²SCAN": 1.51, "PBEsol": 1.63, "LDA": 1.82, "HSE06": 1.52}, "e31_C_per_m2": {"r²SCAN+rVV10": -0.42, "r²SCAN": -0.41, "PBEsol": -0.45, "LDA": -0.48, "HSE06": -0.41}, "e15_C_per_m2": {"r²SCAN+rVV10": -0.31, "r²SCAN": -0.26, "PBEsol": -0.28, "LDA": -0.31, "HSE06": -0.25}, "d33_pm_per_V": {"r²SCAN+rVV10": 20.6, "r²SCAN": 16.7, "PBEsol": 19.9, "LDA": 22.0, "HSE06": 16.5}, "d31_pm_per_V": {"r²SCAN+rVV10": -7.1, "r²SCAN": -6.4, "PBEsol": -7.7, "LDA": -8.2, "HSE06": -6.4}, "d15_pm_per_V": {"r²SCAN+rVV10": -5.5, "r²SCAN": -4.6, "PBEsol": -5.4, "LDA": -5.7, "HSE06": -4.4}, "d33f_pm_per_V": {"r²SCAN+rVV10": 12.35, "r²SCAN": 9.39, "PBEsol": 10.55, "LDA": 11.75, "HSE06": 9.24}, "e31f_C_per_m2": {"r²SCAN+rVV10": -1.42, "r²SCAN": -1.27, "PBEsol": -1.43, "LDA": -1.61, "HSE06": -1.28}, "thickness_coupling_kt2_percent": {"r²SCAN+rVV10": 13.2, "r²SCAN": 9.5, "PBEsol": 10.8, "LDA": 13.0, "HSE06": 9.7}, "C33_GPa": {"r²SCAN+rVV10": 138, "r²SCAN": 161, "PBEsol": 154, "LDA": 155, "HSE06": 165}, "C11_GPa": {"r²SCAN+rVV10": 173, "r²SCAN": 188, "PBEsol": 185, "LDA": 193, "HSE06": 194}, "C12_GPa": {"r²SCAN+rVV10": 121, "r²SCAN": 114, "PBEsol": 113, "LDA": 123, "HSE06": 113}, "C13_GPa": {"r²SCAN+rVV10": 80, "r²SCAN": 92, "PBEsol": 93, "LDA": 96, "HSE06": 94}, "C44_GPa": {"r²SCAN+rVV10": 55, "r²SCAN": 56, "PBEsol": 52, "LDA": 54, "HSE06": 58}, "sound_speed_along_c_km_per_s": {"r²SCAN+rVV10": 4.86, "r²SCAN": 5.16, "PBEsol": 5.06, "LDA": 5.07, "HSE06": 5.24}, "gap_eV": {"r²SCAN+rVV10": 1.31, "r²SCAN": 1.32, "PBEsol": 0.95, "LDA": 1.08, "HSE06": 2.04}, "lattice_constants_A": {"r²SCAN+rVV10": [3.49, 5.396], "r²SCAN": [3.497, 5.425], "PBEsol": [3.487, 5.403], "LDA": [3.456, 5.343], "HSE06": [3.499, 5.423]}, "what_explains_them_in_r²SCAN+rVV10": {"c_over_a": 1.546, "mean_u": 0.3923, "least_and_most_buckling_of_a_column_A": [0.11, 0.89], "volume_per_cation_site_A3": 28.45, "density_g_per_cm3": 6.735, "by_element": {"Ga": {"coordination": 3.8, "bond_A": 1.973, "bader_charge_e": 1.61, "born_charge_11_33_e": [2.78, 2.86], "shift_against_N_pm_per_MV_per_cm": 0.46, "shift_against_N_pm_per_percent_of_strain": 0.8}, "Sr": {"coordination": 4.2, "bond_A": 2.481, "bader_charge_e": 1.45, "born_charge_11_33_e": [2.33, 2.39], "shift_against_N_pm_per_MV_per_cm": 0.73, "shift_against_N_pm_per_percent_of_strain": 2.79}, "Hf": {"coordination": 3.8, "bond_A": 2.048, "bader_charge_e": 2.27, "born_charge_11_33_e": [3.47, 3.64], "shift_against_N_pm_per_MV_per_cm": 0.42, "shift_against_N_pm_per_percent_of_strain": 1.83}, "N": {"coordination": 3.1, "bond_A": 2.007, "bader_charge_e": -1.73, "born_charge_11_33_e": [-2.84, -2.94]}}, "largest_shear_stress_that_the_held_shape_leaves_GPa": 2.6, "effective_polar_frequency_11_33_per_cm": [421, 367], "ions'_part_of_the_permittivity_33": {"linear": 9.57, "between fields of ±1 MV/cm": 9.59}, "with_the_ions_clamped": {"e33_C_per_m2": -0.72, "C33_GPa": 307}, "ions'_part_of_e33_C_per_m2": {"linear": 2.42, "between strains of ±0.5%": 2.58}}}}, "changes": {"from": "GaN, stress-free", "the wurtzite phase's static permittivity along c": {"r²SCAN+rVV10": 5.09, "r²SCAN": 4.61, "PBEsol": 4.89, "LDA": 5.48, "HSE06": 4.5, "methods_agree_on_the_sign": "yes"}, "the wurtzite phase's e33, in C/m²": {"r²SCAN+rVV10": 0.92, "r²SCAN": 0.78, "PBEsol": 0.88, "LDA": 1.01, "HSE06": 0.75, "methods_agree_on_the_sign": "yes"}, "the wurtzite phase's d33 with its plane clamped, in pm/V": {"r²SCAN+rVV10": 10.39, "r²SCAN": 7.57, "PBEsol": 8.59, "LDA": 9.77, "HSE06": 7.32, "methods_agree_on_the_sign": "yes"}, "the wurtzite phase's thickness coupling kt², in %": {"r²SCAN+rVV10": 11.6, "r²SCAN": 8.1, "PBEsol": 9.3, "LDA": 11.3, "HSE06": 8.1, "methods_agree_on_the_sign": "yes"}, "the wurtzite phase's C33, in GPa": {"r²SCAN+rVV10": -266, "r²SCAN": -238, "PBEsol": -228, "LDA": -254, "HSE06": -236, "methods_agree_on_the_sign": "yes"}}, "r²SCAN+rVV10_structure_of_the_wurtzite_phase": {"cell_A": [[10.469, 0.0, 0.0], [0.0, 12.088, 0.0], [0.0, 0.0, 10.792]], "fractional_positions": {"Ga": "0.0003 0.9994 0.9924; 0.1667 0.2385 0.9951; 0.9972 0.0186 0.4976; 0.1448 0.2634 0.5082; 0.9836 0.1803 0.7476; 0.1436 0.4103 0.7456; 0.9814 0.6548 0.2618; 0.9865 0.4957 0.5129; 0.9955 0.6528 0.7389; 0.3380 0.1753 0.2613; 0.5050 0.4182 0.2686; 0.4990 0.2606 0.4994; 0.5194 0.9267 0.2743; 0.5247 0.9101 0.7552; 0.8240 0.2554 0.9789; 0.6776 0.0037 0.5049; 0.8388 0.2488 0.5102; 0.6688 0.1698 0.7370; 0.8296 0.4154 0.7429; 0.6707 0.4952 0.9996; 0.8264 0.9085 0.2697; 0.6792 0.4944 0.5092; 0.8364 0.7417 0.5084; 0.6868 0.6586 0.7489", "Sr": "0.9764 0.1582 0.2222; 0.1631 0.3951 0.2435; 0.1576 0.9425 0.2364; 0.1384 0.9124 0.7530; 0.3594 0.0036 0.9924; 0.3444 0.0101 0.4967; 0.3239 0.1628 0.7311; 0.5129 0.4099 0.7471; 0.3218 0.4879 0.9932; 0.3309 0.6891 0.7556; 0.7161 0.0090 0.9996; 0.8465 0.7637 0.9885", "Hf": "0.9847 0.4944 0.9841; 0.1589 0.7446 0.0276; 0.1449 0.7471 0.4837; 0.5114 0.2592 0.0133; 0.5217 0.7442 0.0146; 0.3396 0.6675 0.2552; 0.3197 0.4916 0.5041; 0.5187 0.7490 0.5068; 0.6536 0.1620 0.2622; 0.8178 0.4136 0.2489; 0.6732 0.6630 0.2630; 0.8396 0.9231 0.7089", "N": "0.9384 0.9737 0.1560; 0.1870 0.2051 0.1688; 0.9948 0.1792 0.4457; 0.1437 0.4266 0.4627; 0.9756 0.0379 0.6688; 0.1255 0.2641 0.6858; 0.9925 0.1662 0.9407; 0.1243 0.3918 0.9407; 0.9639 0.5069 0.1770; 0.1512 0.7178 0.2214; 0.9774 0.6505 0.4425; 0.1324 0.9123 0.4633; 0.9871 0.4947 0.6975; 0.1298 0.7282 0.6617; 0.0331 0.6509 0.9224; 0.1527 0.9055 0.9923; 0.3800 0.0190 0.2403; 0.4967 0.2621 0.2144; 0.3215 0.2213 0.4406; 0.5158 0.4226 0.4554; 0.3576 0.9559 0.7279; 0.5227 0.2294 0.6639; 0.3432 0.2145 0.9443; 0.5245 0.4154 0.9733; 0.3585 0.5077 0.2361; 0.5145 0.7573 0.2155; 0.3370 0.6699 0.4553; 0.5427 0.9047 0.4517; 0.3011 0.4865 0.6889; 0.5487 0.7513 0.6875; 0.3380 0.6927 0.0011; 0.5485 0.8853 0.9346; 0.6742 0.9966 0.2283; 0.7855 0.2621 0.1677; 0.6827 0.1657 0.4467; 0.8320 0.4113 0.4430; 0.6694 0.0079 0.6903; 0.8254 0.2589 0.6914; 0.6666 0.1911 0.9184; 0.8202 0.4137 0.9308; 0.6608 0.5012 0.1980; 0.8315 0.7456 0.2227; 0.6787 0.6573 0.4509; 0.8363 0.9134 0.4596; 0.6995 0.5119 0.6813; 0.8420 0.7393 0.6925; 0.6595 0.6428 0.9346; 0.8874 0.9295 0.8808"}}, "notes_on_the_results": {"doubts": ["The wurtzite phase's softest strain has a modulus of 4 GPa in r²SCAN+rVV10, 32 GPa in r²SCAN, 32 GPa in PBEsol, 28 GPa in LDA and 38 GPa in HSE06, so the constants d that involve it are uncertain."]}, "run_times": ["one phase's search with PET-MAD, and its r²SCAN+rVV10 relaxations in our DFT code, 2 runs (96 atoms): 205 to 244 s each on 8 vCPUs (AMD EPYC).", "r²SCAN+rVV10 relaxations and responses to fields and strains, for 1 phase, in our DFT code (96 atoms): 8,361 s on 16 vCPUs (AMD EPYC).", "the phases relaxed again in r²SCAN, in our DFT code, with steps from PET-MAD (96 atoms): 133 s on 8 vCPUs (AMD EPYC).", "r²SCAN relaxations and responses to fields and strains, for 1 phase, in our DFT code (96 atoms): 6,657 s on 16 vCPUs (Intel Xeon).", "the phases relaxed again in PBEsol, in our DFT code, with steps from PET-MAD (96 atoms): 70 s on 8 vCPUs (Intel Xeon).", "PBEsol relaxations and responses to fields and strains, for 1 phase, in our DFT code (96 atoms): 4,082 s on 16 vCPUs (AMD EPYC).", "the phases relaxed again in LDA, in our DFT code, with steps from PET-MAD (96 atoms): 219 s on 8 vCPUs (Intel Xeon).", "LDA relaxations and responses to fields and strains, for 1 phase, in our DFT code (96 atoms): 14,536 s on 16 vCPUs (Intel Xeon).", "HSE06 relaxations and responses to fields and strains, for 1 phase, in our DFT code (96 atoms): 415 s on one H100."]}